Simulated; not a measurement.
{"formula": "MgHf2O5", "space_group": "Cmcm", "property": "point defect", "of": {"defect": "Li on Mg's site"}, "method": {"name": "r²SCAN supercell at one k-point, searched from several starting structures in PBEsol, corrected for its size, and set against HSE06's band edges", "program": "VASP 6.6.1, with our DFT code for the band edges and the permittivity, and pydefect 0.10.1 for the correction", "known_error": "Twenty-four acceptors' levels were 0.26 eV from measured ones on average, and mostly too deep, and localised holes were up to 0.8 eV too deep; formation energies were 0.5 eV off for Schottky and Frenkel pairs, nearly all in halides, and a like calculation of neutral oxygen vacancies was 0.8 eV off."}, "notes": ["Charges from +3 to −1 were calculated, in a supercell of 80 atoms whose images lie 10.3 Å apart. There, at one mean-value k-point, away from Γ, VASP relaxed 14 defect structures with PBEsol, and then, with r²SCAN, the best at each charge that the defect held. A relaxation stops, often at its first step in the second functional, once it is predicted to gain under 4 meV more in the first or 8 meV in the second, and that gain is counted. One that runs out of steps may have up to 50 meV left. The size correction (after Kumagai and Oba) uses a static permittivity of 11.0 to 13.0 by axis.", "The remaining notes are on the crystal's structure and ground state.", "The gap in r²SCAN is typically 20 to 30% too narrow, by our tests."], "caution": "Some of these results are doubtful; see the notes after them.", "values": {"host_band_gap_eV": 6.45, "stable_charges": null, "transition_levels": [{"charges": "+2/+1", "above_valence_band_eV": null, "below_conduction_band_eV": null}, {"charges": "+1/0", "above_valence_band_eV": null, "below_conduction_band_eV": null}, {"charges": "0/-1", "above_valence_band_eV": 1.47, "below_conduction_band_eV": 4.98, "kind": "hole localised at the defect"}], "formation_energy_with_fermi_level_at_valence_band_top_eV": {"+2": 0.08, "+1": null, "0": 1.58, "-1": 3.06}, "formation_energy_with_fermi_level_in_mid_gap_eV": -0.17, "growth_for_these_energies": {"favours_the_defect": "most", "chemical_potentials_from_elements_at_0_K_eV": {"Li": -2.77, "Mg": -4.85}, "in_equilibrium_with": ["the phases into which the crystal would decompose, in its place", "O₂ gas at 1000 K and 1 bar", "solid HfO₂ from the Materials Project", "solid MgO from the Materials Project", "solid Li₂HfO₃ from the Materials Project"]}, "unpaired_electrons": {"+2": 1, "+1": 0, "0": 1, "-1": 0}, "capture_of_a_carrier": {"charge_before": 0, "captures": "electron", "zero_phonon_line_eV": 4.98, "relaxation_energy_eV": 1.68, "mean_phonon_energy_meV": 53, "huang_rhys_factor": 31.7, "classical_barrier_to_nonradiative_capture_eV": 1.61, "emission_peak_if_radiative_eV": 3.3, "emission_width_at_300_K_eV": 0.8}}, "structure": {"cell": {"a": 3.953, "b": 10.297, "c": 10.407}, "sites": [["Mg", "4c", 0, 0.1854, 0.25], ["Hf", "8f", 0, 0.1369, 0.5684], ["O", "4c", 0, 0.7717, 0.25], ["O", "8f", 0, 0.0491, 0.1136], ["O", "8f", 0, 0.3063, 0.0672]], "relaxed_in": "r²SCAN", "starting_structure": "a guess, made by putting other elements into another crystal's structure, and relaxing or resizing it with learned potentials"}, "ground_state": {"method": "r²SCAN", "program": "our DFT code", "energy_above_hull_meV_per_atom": 42, "magnetic_order": "none"}, "notes_on_the_results": {"notes": ["Aligned by the mean electrostatic potential, HSE06's valence-band top lies 0.73 eV below r²SCAN's, and its conduction-band bottom 0.25 eV above r²SCAN's, whose gap is 5.47 eV with the supercell's settings. These values leave out spin–orbit coupling, which hardly changes the ground state's gap. Unless it is said below, a deep level stays put while those edges move, so its depth changes by that edge's shift.", "The charges' crossing (+2/−1) lies 0.99 eV above the valence-band top. At the level (0/−1) the hole is localised on a pair of O that were 2.55 Å apart. Its energy is taken from the orbital that it empties, in the distorted cell with that orbital filled, since r²SCAN would spread it out, and moves with the valence-band top from r²SCAN to HSE06.", "At a charge of −1, it has 4 O at 1.91 to 2.47 Å, where Mg had 6 O at 2.00 to 2.27 Å (of which 2 O are now 2.38 to 2.41 Å away). At a charge of +2, with one unpaired electron and 94% of the atoms' spin on two O, it has 6 O at 2.07 to 2.15 Å, where Mg had 6 O at 2.00 to 2.27 Å, and lies 0.4 Å off the site, and 2 O atoms have moved 0.7 to 0.8 Å off their sites, and two O have formed a bond of 1.37 Å. At a charge of 0 the defect has the localised hole. It is shared by two O, which close from 2.55 to 2.27 Å and hold 50% and 33% of its orbital.", "These energies put the crystal 42 meV per atom above its competing phases of other formulas, so it is taken as level with them, which narrows the chemical potentials' range or fixes them.", "At a charge of 0 the defect can capture an electron from the conduction-band bottom, which frees 4.98 eV. The atoms then move, by 3.6 amu^½ Å in mass-weighted distance, and give 1.68 eV to phonons, so the emission peaks at 3.30 eV. Of that relaxation, 0.36 eV is the correction for the cell's size, mostly for the ions' polarisation beyond it. The motion and its forces are only those within the cell. By the forces that set off that motion, the phonons' mean energy is 53 meV, and so the Huang–Rhys factor is 32. That makes the band 0.70 eV wide at half its height in the cold, and 0.80 eV at 300 K. The two states' parabolas cross 1.6 eV up, which is the classical barrier to capture without light. Any error in HSE06's gap passes into these energies. Stiff modes rule the phonons' mean energy, so the Huang–Rhys factor is a lower bound. The electron is taken from its band's edge, though by this method it first traps itself in this crystal, by 0.32 eV, which would lower the zero-phonon line by as much. In our tests in GaN, this method's emission peaks were 0.15 to 0.9 eV too low.", "The closed shell at a charge of +1 came out unstable beside a stable open one, from whose structure it wasn't started. So a lower form or spin of it may have been missed, and its energy and levels aren't settled. By this method a hole also traps itself in the perfect crystal, by 0.79 eV, so no more than the rest of its depth binds it to the defect.", "These numbers aren't settled, and are only for information. The charges that came out stable are +2, 0 and −1. With the Fermi level at the valence-band top, the formation energy came out at 1.08 eV at a charge of +1. Counted from the valence-band top, the runs put the level (+2/0) at 0.75 eV.", "O₂ is taken as no richer than at 1000 K and 1 bar, and all else is at 0 K. With the Fermi level less than 3.40 eV below the conduction-band bottom its energy is below zero, so it would form until it had pushed the Fermi level back.", "Its structure at a charge of +1 isn't described here, and may differ by bonds that are broken or made. Only the nearest neighbours are listed, so longer bonds may be left out. HSE06 often makes so wide a gap too narrow, by a few tenths of an eV or, in the widest, by over 2 eV, so levels may lie further from one edge or both than is given, and one just inside the true gap may be missed. The edges' error also passes into the formation energies of charged states, and of those with a shallow or localised carrier."]}, "run_times": {"this_property": ["Our DFT code, r²SCAN single point (16 atoms, 48 k-points): 11 s on 4 vCPUs (AMD EPYC).", "Our DFT code, HSE06 single point with band energies (16 atoms, 24 k-points, bands at 2 k-points): 48 s on 16 vCPUs (AMD EPYC).", "Our DFT code, r²SCAN single point with band energies (16 atoms, 96 k-points, bands at 4 k-points): 11 s on 4 vCPUs (AMD EPYC).", "Our DFT code, r²SCAN DFPT Γ-point phonons, permittivity and Born charges with their ground state (16 atoms, 48 k-points, further k-points of its own for the field's response): 34 s on 16 vCPUs (AMD EPYC).", "pydefect, finite-size charge corrections, 22 runs: 2 to 4 s each on 4 vCPUs (AMD EPYC), summing to 62 s.", "Its runs, timed or not, include those on the perfect crystal, and any on an element, but not those behind its hull of competing phases."]}}